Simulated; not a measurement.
{"formula": "CsRbAuI", "space_group": "R3m", "property": "refractive index and optical absorption", "method": {"name": "r²SCAN+rVV10 by independent particles, moved to HSE06's gap, without excitons, local fields, phonons or spin–orbit coupling", "program": "dft", "known_error": "In our tests on 54 crystals with direct gaps over 1.2 eV, it missed the refractive index measured below the gap by 3% on average, while Abbe numbers were about a quarter too high, and absorption near the edge was often only half the measured."}, "notes": ["The onsets share the error of HSE06's gap. In our tests on 150 semiconductors to which it gave 1 to 4 eV, HSE06 missed the measured gap by 0.3 eV on average, and was up to about 1 eV too narrow in ionic ones.", "Coordinates of k are in the reciprocal axes of the conventional cell.", "The remaining notes are on the crystal's structure and ground state.", "In our tests on compounds of Rh, Ir, Pd, Pt or Au with oxygen or a halogen, the gap in r²SCAN+rVV10 was typically 30 to 50% narrower than HSE06's, which may itself be too wide."], "values": {"refractive_index_at_long_wavelengths": 1.91, "electronic_permittivity": 3.64, "refractive_index_at_589_nm": 2.01, "refractive_index_at_589_nm_by_polarisation": {"across c": 2.0, "along c": 2.02}, "birefringence_at_long_wavelengths": 0.02, "birefringence_at_589_nm": 0.015, "abbe_number": 11, "onset_of_direct_absorption_at_1_per_μm_eV": 3.64, "onset_above_band_gap_eV": 0.22, "onset_of_direct_absorption_at_10_per_μm_eV": 3.69, "direct_absorption_at_589_nm_per_μm": 0, "efficiency_of_an_ideal_solar_cell_0.5_μm_thick_by_direct_absorption_percent": 0.7}, "structure": {"cell": {"a": 4.957, "c": 26.65}, "sites": [["Cs", "3a", 0, 0, 0], ["Rb", "3a", 0, 0, 0.1582], ["Au", "3a", 0, 0, 0.749], ["I", "3a", 0, 0, 0.5741]], "relaxed_in": "r²SCAN+rVV10", "starting_structure": "a calculated one from the Alexandria database"}, "ground_state": {"method": "r²SCAN+rVV10", "program": "dft", "energy_above_hull_meV_per_atom": 98, "magnetic_order": "none"}, "notes_on_the_results": {"notes": ["Every transition is moved up by 0.27 eV, which makes the least direct gap 3.64 eV, as in HSE06. The band gap in HSE06 is 3.42 eV, and without phonons nothing is absorbed between the two.", "The transition across r²SCAN+rVV10's least direct gap, at the zone-boundary point k = (0, 0, 1.5), is allowed: its Kane energy 2|p|²/m is 3.78 eV, as a mean over polarisations (0.00 across c and 11 along c).", "Up to 11 eV, the mean ε₂, smoothed by 0.1 eV, has peaks of 5.0 at 3.9 eV, 5.6 at 4.9 eV, 3.7 at 5.9 eV and 2.9 at 8.0 eV."]}, "run_times": {"this_property": ["HSE06 single point with band energies (4 atoms, 32 k-points, bands at 2 k-points): 7 s on 16 vCPUs (AMD EPYC).", "r²SCAN+rVV10 single point with independent-particle optics (4 atoms, 108 k-points, 59 bands, k·p interpolation between the k-points): 27 s on 4 vCPUs (Intel Xeon).", "r²SCAN+rVV10 single point with independent-particle optics (4 atoms, 108 k-points, 1 k-point for the optics, 13 empty bands): 31 s on 4 vCPUs (Intel Xeon).", "Together these used 5.7 vCPU-minutes."]}}